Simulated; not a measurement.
{"formula": "LiCrBr4", "space_group": "P2/m", "property": "lattice thermal conductivity", "of": {"temperature_K": 600}, "method": {"name": "the phonons' Boltzmann equation with three-phonon, four-phonon and isotope scattering but none by spins, and wave-like tunnelling between branches, on forces from r²SCAN+U+rVV10", "program": "The DFT code, phono3py 4.13 and FourPhonon 1.3, with our own scripts for the force constants", "known_error": "In our tests near 300 K, some in PBEsol, crystals that were too anharmonic for this method or had imaginary modes came out at 0.3 to 4 times the measured value."}, "notes": ["The crystal is taken as perfectly ordered, and any mixing of its elements on one kind of site, as in a solid solution, would usually lower the conductivity, and greatly if their masses differ widely.", "The forces are those of the antiferromagnetic state that was calculated, at 0 K. Heat that the spins carry is left out, and so is their scattering of phonons. That scattering would lower the lattice's part, above all where the spins are disordered. In our test at 300 K, MnF₂, MnO and MnTe, and NiO and Fe₂O₃ with a U, came out at 0.7 to 1.4 times their measured conductivities, but Cr₂O₃ at 3.4 times.", "An element's sites are numbered in the order in which the structure lists them.", "Wavevectors q are in the reciprocal axes of the conventional cell.", "The remaining notes are on the crystal's structure and ground state.", "In our tests on five chlorides and bromides, the gap in r²SCAN with a U was up to 1.5 eV too narrow.", "r²SCAN+U+rVV10 can choose the wrong magnetic order, or give one to a crystal that really has none."], "caution": "Some of these results are doubtful; see the notes after them.", "structure": {"cell": {"a": 6.07, "b": 3.701, "c": 6.519, "beta": 89.93}, "sites": [["Li", "1a", 0, 0, 0], ["Cr", "1f", 0, 0.5, 0.5], ["Br", "2m", 0.2369, 0, 0.3475], ["Br", "2n", 0.2382, 0.5, 0.8127]], "relaxed_in": "r²SCAN+U+rVV10 (U = 1 eV on Cr)", "starting_structure": "a calculated one from the Alexandria database"}, "values": {"conductivity_W_per_m_K": null}, "ground_state": {"method": "r²SCAN+U+rVV10", "program": "dft", "energy_above_hull_meV_per_atom": 23, "magnetic_order": "antiferromagnetic"}, "notes_on_the_results": {"notes": ["The conductivity isn't settled, since at 600 K the calculated widths of its phonons are on average 11.7% of their frequencies, and we trust this perturbation theory only up to 8%. Without four-phonon scattering, whose calculated rates are unsure once they are so high, the mean width would be 7.5%. The fitted force constants give no imaginary phonon.", "The solution itself came to 1.29 W/(m K), as a mean over directions. That and the figures below may be far off, and count as no values. In our tests, crystals that were too anharmonic mostly came out at 0.4 to 0.9 times their measured conductivities, but CuI at 4 times. The force constants were fitted to the forces in 118 randomly displaced supercells, with Born charges found by perturbation theory with PBEsol+U, on the crystal as relaxed in that, with a U of 2.8 eV on Cr.", "By direction, the solution came to 0.38 W/(m K) along a, 2.45 along b and 1.03 along c. Across weak bonds the value is the least sure: in three layered crystals, other random supercells moved it by 11 to 24%, and the ratio of the best direction to the worst by up to 37%.", "The heat capacity is 1.67 MJ/(m³ K). In displacements as large as classical thermal motion's, the cubic forces are 27% of the harmonic ones. The strongest bonds set that figure, which says little of a loosely held atom. Over all the modes, most of which carry little heat, the phonons' widths are on average 11.7% of their frequencies, and would be 7.5% without four-phonon scattering. Four-phonon collisions make 17% of the scattering of those that carry the heat.", "Half of the heat is carried by phonons below 47 cm⁻¹, and nine tenths below 114, in a spectrum that reaches 342 and whose widest gap runs from 176 to 221. Half is carried by free paths of over 6.5 nm, in modes that hold 3.0% of the heat capacity. Half is carried by phonons that are faster than 1.8 km/s, and half by those that live longer than 3.3 ps. These medians follow whichever modes still carry the heat, so more scattering can raise them. Those figures are of the mean over directions. In the worst one, half of the heat is carried by modes that hold 0.27% of the heat capacity, and the carriers' velocities have a median component that way of 1.2 km/s, and their lifetimes a median of 8.5 ps. In the best, those are 2.6%, 1.7 km/s and 2.8 ps.", "By frequency, in steps of 20 cm⁻¹ from zero, the shares of the heat are 12, 30, 19, 13, 10, 8 and 5%, with 3% above 140. By branch, counted from the lowest at each wavevector, the first 6 carry 22, 20, 32, 7, 4 and 3%, and the other 12 together 12%.", "These are the 8 modes with the largest shares of the heat on this mesh of 2,057 wavevectors, each with its number of equivalent wavevectors, its frequency, speed and lifetime, and their joint share: branch 3 at q = (0, 1/17, 0), ×2, 22 cm⁻¹, 4.1 km/s, 34 ps, 2.8%; branch 3 at q = (1/11, 1/17, 0), ×4, 23 cm⁻¹, 3.8 km/s, 20 ps, 2.4%; branch 3 at q = (0, 0, 1/11), ×2, 16 cm⁻¹, 3.3 km/s, 27 ps, 1.2%; branch 3 at q = (0, 1/17, 1/11), ×4, 26 cm⁻¹, 3.7 km/s, 9.7 ps, 1.1%; branch 3 at q = (1/11, 1/17, 1/11), ×4, 26 cm⁻¹, 3.5 km/s, 11 ps, 1.0%; branch 3 at q = (1/11, 0, 0), ×2, 13 cm⁻¹, 2.5 km/s, 34 ps, 0.9%; branch 3 at q = (1/11, 0, −1/11), ×2, 18 cm⁻¹, 2.8 km/s, 24 ps, 0.7%; branch 2 at q = (0, 1/17, 1/11), ×4, 16 cm⁻¹, 2.3 km/s, 17 ps, 0.7%. The modes nearest Γ also stand for the longer waves that the mesh misses, so their shares, and those of the lowest frequencies, depend on the mesh. The four-phonon rates are sampled at random, so the lifetime and share of a mode that is scattered mostly that way can be far off.", "It would be 23% higher without four-phonon scattering, the same with one isotope of each element, and 4% lower by relaxation times, which treat every collision as resisting the flow. Tunnelling between modes gives 9% of it, or 0.12 W/(m K), which is left out of the shares of the heat above. Our own correction for the longest sound waves, which phono3py's mesh samples poorly, gives 6% of the conductivity. In grains of 100 nm, whose walls scatter every phonon, it is 1.13 W/(m K), or 88% as much. That includes 0.12 W/(m K) of tunnelling, which was calculated again with the walls' scattering added to the modes' widths. Of the heat in those grains, tunnelling aside, half is carried below 51 cm⁻¹ and nine tenths below 116, and the lowest three branches carry 72%. With tunnelling, the conductivity within such a grain is 0.32 W/(m K) along a, 2.17 along b and 0.92 along c. Tunnelling isn't calculated again for the mean values without four-phonon scattering and with one isotope of each element, but is held at 0.12 W/(m K).", "By the fitted force constants, the lowest optical mode at Γ is 84 cm⁻¹, with 100% of its kinetic energy on Br (52% on Br2 and 48% on Br1); and the lowest mode of the waves that double the cell, at q = (1/2, 0, 0), is 23 cm⁻¹, moving the atoms mostly along c, with 83% of its kinetic energy on Br (42% on Br1 and 42% on Br2) and 15% on Cr. Under 40 cm⁻¹ the fit can be off by tens of cm⁻¹, and can hide a weak instability. A mode can be low because its atoms are heavy, so these shares needn't show which atom is held most loosely.", "At 600 K its phonons are strongly damped. Heat then also shifts their frequencies, which is left out, and can change the value by a third or more.", "A separate calculation of its harmonic spectrum, by frozen waves, found no imaginary mode at its own wavevectors."]}, "run_times": {"this_property": ["Drawing of randomly displaced supercells: 1 s on 4 vCPUs (Intel Xeon).", "r²SCAN+U+rVV10 single point, 122 runs (spin-polarised): from 7 s (48 atoms, 5 k-points) to 86 s (60 atoms, 16 k-points) on 16 vCPUs, summing to 52 min.", "PBEsol+U single point (12 atoms, 30 k-points, spin-polarised): 10 s on 4 vCPUs (Intel Xeon).", "PBEsol+U relaxation (12 atoms, 30 k-points, spin-polarised, 7 steps): 24 s on 4 vCPUs (Intel Xeon).", "PBEsol+U relaxation (12 atoms, 120 k-points, spin-polarised, 2 steps): 10 s on 16 vCPUs (Intel Xeon).", "PBEsol+U single point with band energies, 2 runs (12 atoms, 120 k-points, spin-polarised): 14 s (bands at 35 k-points) and 20 s (bands at 80 k-points) on 16 vCPUs (Intel Xeon).", "PBEsol+U DFPT permittivity and Born charges with their ground state (12 atoms, 84 k-points, further k-points of its own for the field's response, spin-polarised): 64 s on 16 vCPUs (Intel Xeon).", "phono3py and FourPhonon, phonon Boltzmann transport with three-phonon scattering and randomly sampled four-phonon processes, after a fit of force constants to given forces (6 atoms, 2,057 three-phonon q-points): 6.0 min on 16 vCPUs (AMD EPYC).", "Together these used 16 vCPU-hours."]}}